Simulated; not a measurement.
{"formula": "Sr3Co2O4Cl2", "space_group": "I4/mmm", "property": "altermagnetism and spin splitting", "method": {"name": "r²SCAN+U (U = 2.3 eV on Co)", "program": "dft", "known_error": "Its classing of a given order agreed with a second analysis for all 137 antiferromagnets in our tests, so it is as sure as the calculated order and structure."}, "notes": ["The remaining notes are on the crystal's structure and ground state.", "In our tests on oxides, the gap in r²SCAN with a U missed measured ones by 0.5 eV on average, and was about as often too wide as too narrow.", "r²SCAN+U can choose the wrong magnetic order, or give one to a crystal that really has none."], "values": {"is_altermagnet": false, "largest_spin_moment_within_a_sphere_μB": 2.47}, "structure": {"cell": {"a": 4.013, "c": 22.365}, "sites": [["Sr", "2a", 0, 0, 0], ["Sr", "4e", 0, 0, 0.1505], ["Co", "4e", 0, 0, 0.4249], ["O", "8g", 0, 0.5, 0.0768], ["Cl", "4e", 0, 0, 0.2973]], "relaxed_in": "r²SCAN+U (U = 2.3 eV on Co)", "starting_structure": "a calculated one from the Materials Project"}, "ground_state": {"method": "r²SCAN+U", "program": "dft", "energy_above_hull_meV_per_atom": 26, "magnetic_order": "antiferromagnetic"}, "notes_on_the_results": {"notes": ["In the calculated order, spins are parallel out to 3.36 Å, and opposed in all of the Co–Co pairs at 4.01 Å and in all at 5.23 Å. The real crystal's pattern can be another.", "It isn't an altermagnet, since a translation takes one spin's atoms to the other's, which makes the two spins' bands the same at every k-point. None of the orders that were searched is one."]}}